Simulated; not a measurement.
{"formula": "Rb4AgNp3O12", "space_group": "Im-3m", "property": "orbital make-up of the electronic states", "method": {"name": "r²SCAN+U (U = 1 eV on Np), with Löwdin's projections of the states", "program": "dft", "known_error": "We haven't tested it with a U on an f shell, and without a U another choice of orbitals often changes a share by 10 to 60% of itself, and typically moves a centre by 0.1 eV, or by 0.3 for an early metal's d and 0.7 for a metal's p."}, "notes": ["The DFT code projects the states on free atoms' orbitals, made orthogonal by Löwdin's method, and our own script averages over energy, so counts and shares are approximate.", "A shell's centre is the mean energy of the middle 80% of its filled states, over all its element's atoms, and its marks are the means around their 10% and 90% points. Its count includes its share of the bonds, so a formally empty shell has one too.", "What a shell has below the lowest energy that is counted, as in the 2s bands of N, O and F, is left out, so its count can be short.", "Energies are from the Fermi level, and states are counted down to −12 eV, or −17 for Rb 4p. A shell may have gaps between its marks, so its centre is a mean and needn't be a level. Weight in a distant band can pull a mark far out, and the centre too.", "The U lowers the filled states of the shell that it acts on and raises the empty ones, so these figures depend on its size.", "In reality the 5f states of Np are much changed by spin–orbit coupling and by correlation, which are left out, so their figures are only a rough guide.", "Densities of states are of both spins, and are converged to about 5%, except beside narrow peaks and in dips. Those at the Fermi level are averaged over about 0.1 eV, so beside a steep edge they take in its tail.", "The empty d shell of Rb isn't projected on, though those of Ca, Sr and Ba are. So the other atoms' figures take in part of that weight, and can read up to about a fifth higher than they would beside one of those three.", "The rest of the states lies in shells that aren't named, such as most elements' outer s, or in no orbital, as between the atoms. Most metals' empty p shells aren't projected on, so their neighbours' counts and shares take in part of that weight.", "The d shell of Np is wide enough to take in part of the neighbours' states, so its weight in the filled states and at the Fermi level can be too high.", "These states are calculated without spin–orbit coupling, which would split Rb 4p.", "The remaining notes are on the crystal's structure and ground state.", "The ground state's moments on neptunium are the spins alone, without the orbital moments that spin–orbit coupling brings. The real moments on neptunium, and their order, may be quite different, or they may vanish.", "r²SCAN+U can choose the wrong magnetic order, or give one to a crystal that really has none."], "caution": "The crystal's structure or ground state is in some doubt; see the notes after the results.", "values": {"filled_shells": {"Rb 4p": {"electrons_per_atom": 5.9, "centre_eV": -9.08, "lower_mark_eV": -9.2, "upper_mark_eV": -8.6}, "Ag 4d": {"electrons_per_atom": 9.6, "centre_eV": -2.42, "lower_mark_eV": -4.0, "upper_mark_eV": -0.9}, "Np 6d": {"electrons_per_atom": 1.7, "centre_eV": -3.39, "lower_mark_eV": -5.8, "upper_mark_eV": -2.1}, "Np 5f": {"electrons_per_atom": 3.6, "centre_eV": -1.75, "lower_mark_eV": -3.2, "upper_mark_eV": -0.6}, "O 2p": {"electrons_per_atom": 4.6, "centre_eV": -2.37, "lower_mark_eV": -4.0, "upper_mark_eV": -0.8}}, "states_at_the_fermi_level_per_eV_per_atom": 0.16, "mean_states_per_eV_per_atom_in_ranges_from_the_fermi_level": {"−1.5 to 0 eV": 0.73, "−0.3 to 0 eV": 0.14, "0 to 0.3 eV": 0.17, "0 to 1.5 eV": 0.033}, "shares_at_the_fermi_level_percent": {"O 2p": 48, "Ag 4d": 24, "Np 5f": 20, "Np 6d": 1, "the rest": 7}, "states_at_the_fermi_level_per_eV_per_atom_of_its_element": {"Ag 4d": 0.79, "Np 6d": 0.006, "Np 5f": 0.22, "O 2p": 0.13}}, "structure": {"cell": {"a": 8.614}, "sites": [["Rb", "8c", 0.25, 0.25, 0.25], ["Ag", "2a", 0, 0, 0], ["Np", "6b", 0, 0.5, 0.5], ["O", "12d", 0.25, 0, 0.5], ["O", "12e", 0.2787, 0, 0]], "relaxed_in": "r²SCAN+U (U = 1 eV on Np)", "starting_structure": "a calculated one from the Alexandria database"}, "ground_state": {"method": "r²SCAN+U", "program": "dft", "energy_above_hull_meV_per_atom": 17, "magnetic_order": "antiferromagnetic"}, "notes_on_the_results": {"notes": ["Within 1.5 eV of the Fermi level the density of states, per eV and atom and averaged over about 0.1 eV, is highest (1.60) at −0.65 eV. It stays above half of that from −1.03 to −0.53 eV. Within 1.5 eV of the Fermi level it is lowest (0.000) at +1.10 eV.", "The remaining notes are on the crystal's structure and ground state.", "The electrons with a U may settle in several states, and this is the lowest that a search found in this cell.", "The ground state's Fermi level lies about 0.2 eV below a gap of about 1.7 eV, with 2 holes between them for every 40 atoms. A functional without exact exchange, or a high symmetry, can spread out a carrier that the real crystal traps.", "The crystal comes out as a metal with its U, which suits insulators: a U favours moments, and an order of charges or orbitals that would open a gap can be missed."]}, "run_times": {"this_property": ["r²SCAN+U single point with density of states (40 atoms, 4×4×4 k-mesh, 8×8×8 k-mesh for the density of states, spin-polarised): 2.9 min on 16 vCPUs (Intel Xeon)."]}}